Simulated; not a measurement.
{"formula": "RbCeTe2", "space_group": "R-3m", "property": "magnetic ordering temperature, exchange couplings and magnons", "method": {"name": "r²SCAN+rVV10 fit to collinear orders' energies, with a classical Monte Carlo", "program": "The DFT code and UppASD 6.0.2", "known_error": "Our tests had too few crystals with such spins to give its error."}, "notes": ["These values belong to the calculated collinear order, which may well not be the real one, and another order would have others.", "The couplings are from the energies of collinear orders, with the relaxed crystal held. 14 runs were made, in cells of up to 16 atoms. The k-meshes have 16 to 49 points.", "The Curie–Weiss temperature is much rougher than an ordering temperature, and can have the wrong sign where couplings compete.", "With the same couplings, quantum spins S would have mean-field and Curie–Weiss temperatures (S + 1)/S times as large as these classical ones.", "The remaining notes are on the crystal's structure and ground state.", "r²SCAN leaves the 4f electron of trivalent Ce at the Fermi level, which can make an insulator a metal. A partly filled 4f shell has several states in r²SCAN, and a calculation can end in one that is up to 0.1 eV per atom above the lowest.", "r²SCAN+rVV10 can choose the wrong magnetic order, or give one to a crystal that really has none."], "caution": "Some of these results are doubtful; see the notes after them.", "values": {"neel_temperature_K": null}, "structure": {"cell": {"a": 4.672, "c": 25.226}, "sites": [["Rb", "3a", 0, 0, 0], ["Ce", "3b", 0, 0, 0.5], ["Te", "6c", 0, 0, 0.236]], "relaxed_in": "r²SCAN+rVV10", "starting_structure": "a measured one from the Crystallography Open Database"}, "ground_state": {"method": "r²SCAN+rVV10", "program": "dft", "energy_above_hull_meV_per_atom": 0, "magnetic_order": "antiferromagnetic"}, "notes_on_the_results": {"notes": ["The fit is too poor for any of the figures below to be given as a value. Such a misfit comes from couplings of more than two spins, from orbitals that are filled differently in different orders, or from longer couplings than could be fitted.", "They are fitted to E = −Σ J e·e over pairs of unit vectors, so a positive J favours parallel spins. There are 4 couplings, out to 9.3 Å, which take in those of longer bonds. Of the couplings, 2 are too small to tell from none, and taken as none. The fit misses the energies by 13 meV per spin, where those energies span 66 meV per spin. The spins are Ce 1.0 μB, by the orders' net moments. Spin–orbit coupling is left out, and the functional describes the f moments of Ce badly, so what follows may be far from the truth.", "The chief couplings in meV, each with the first atom's number of such neighbours and how their spins lie: Ce–Ce +9.6 (6 at 4.67 Å, 67% opposed), −18.0 (6 at 8.09 Å, 67% opposed).", "All of one atom's couplings add up to: Ce +16.9 meV. In such a sum each counts as positive where it favours this order. In the model, parallel spins lie 34 meV per spin above this order, with the structure held.", "Cooled in UppASD, the model ends in a spiral or canted state, 21 meV per spin below this order. That gain is 71.4% of the cooled state's energy. In that state the Ce–Ce pairs at 8.09 Å that are parallel in this order have a mean cosine of −0.90, and the Ce–Ce pairs at 8.09 Å that are opposed in this order have a mean cosine of −0.22. The gain is under twice what the fit misses its own energies by, so it doesn't show which state is really lower.", "In a classical Monte Carlo (UppASD) the cooled state orders at 71 K, against 228 K in mean field. That state isn't the collinear order that was calculated. In one direction its order has next to no stiffness, since its layers or chains are hardly coupled or since couplings cancel, and a lone layer or chain of such spins never quite orders. So the Monte Carlo's figure is only an estimate: the temperature at which the order spreads across the finite sample that was simulated, or across one of its layers. Whether and where the real crystal orders would depend on its anisotropy and on quantum fluctuations, which are left out. The Curie–Weiss temperature is −196 K.", "The remaining notes are on the crystal's structure and ground state.", "Beside the open 4f shell of trivalent Ce, the gap in r²SCAN+rVV10 usually opens at the 4f levels, and one of this size was typically a third of HSE06's in our tests."]}, "run_times": {"this_property": ["r²SCAN+rVV10 single point, 6 runs (8 atoms, spin-polarised): from 45 s (49 k-points) to 6.5 min (32 k-points) on 4 vCPUs (AMD EPYC), summing to 15 min.", "r²SCAN+rVV10 single point, 8 runs (16 atoms, spin-polarised): from 48 s (16 k-points) to 6.2 min (24 k-points) on 16 vCPUs (AMD EPYC), summing to 25 min.", "UppASD, classical Heisenberg Monte Carlo temperature scan with the model's ground state (2 spins and 12 couplings per cell, supercells of some thousands of spins): 85 s on 16 vCPUs (AMD EPYC).", "Together these used 8.0 vCPU-hours."]}}